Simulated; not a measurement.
{"formula": "Ag3Hg2In3Te8", "space_group": "P-4", "property": "band gap under pressure", "method": {"name": "r²SCAN+rVV10, from cells of slightly less and more volume with the shape and atoms relaxed, at 0 K", "program": "dft", "known_error": "In our tests of r²SCAN on nine mostly stiff crystals without moments, the gap's dE/d ln V was on average 1.0 eV from the measured one and its dE/dP 7 meV per GPa, though a soft crystal's error per GPa can be many times that."}, "notes": ["The remaining notes are on the crystal's structure and ground state.", "The ground state's band edges weren't searched for again with spin–orbit coupling, so its gap with that may be too wide. The ground state's two gaps alone don't show whether spin–orbit coupling has inverted the bands.", "r²SCAN+rVV10 puts Cu's and Ag's filled d levels too high, so such a compound's gap is typically 0.6 to 1.1 eV too narrow, and can close.", "With spin–orbit coupling a gap in r²SCAN+rVV10 is usually too narrow, unless the bands are inverted, so it needn't be nearer the real one than the gap without."], "caution": "Some of these results are doubtful; see the notes after them.", "structure": {"cell": {"a": 6.488, "c": 12.83}, "sites": [["Ag", "1a", 0, 0, 0], ["Ag", "2g", 0, 0.5, 0.2454], ["Hg", "1b", 0, 0, 0.5], ["Hg", "1d", 0.5, 0.5, 0.5], ["In", "1c", 0.5, 0.5, 0], ["In", "2g", 0, 0.5, 0.7504], ["Te", "4h", 0.2463, 0.2478, 0.1237], ["Te", "4h", 0.2452, 0.747, 0.3711]], "relaxed_in": "r²SCAN+rVV10", "starting_structure": "a calculated one from the Materials Project"}, "values": {"gap_slope_with_pressure_meV_per_GPa": 53.2, "gap_slope_with_log_volume_eV": -2.36, "least_direct_gap_slope_with_log_volume_eV": -2.36, "hydrostatic_bulk_modulus_GPa": 44.3}, "ground_state": {"method": "r²SCAN+rVV10", "program": "dft", "energy_above_hull_meV_per_atom": 3, "band_gap_eV": 0.27, "band_gap_with_spin_orbit_eV": 0.07, "magnetic_order": "none"}, "notes_on_the_results": {"notes": ["With 1% less and more volume (steps of 0.01 in ln V), and the shape and atoms relaxed, the pressure changes by +0.45 and −0.43 GPa, which is a bulk modulus of 44.3 GPa. Each 1% of volume changes a by 0.34% and c by 0.33%.", "The r²SCAN+rVV10 gap changes by +24 meV when squeezed and by −23 meV when stretched, so dE/d ln V is −2.36 eV and dE/dP is 53.2 meV per GPa.", "The gap stays direct, so the least direct gap has nearly the same slope.", "Spin–orbit coupling more than halves the gap in r²SCAN+rVV10, so these values, which leave it out, may be far off."]}, "run_times": {"this_property": ["r²SCAN+rVV10 relaxation in a fixed cell, 5 runs (16 atoms, 64 k-points): from 16 s (1 step) to 38 s (4 steps) on 16 vCPUs (AMD EPYC), summing to 2.2 min.", "r²SCAN+rVV10 single point with band energies, 3 runs (16 atoms, 64 k-points): from 26 s to 30 s (both of those: bands at 54 k-points) on 16 vCPUs (AMD EPYC), summing to 83 s.", "Together these used 57 vCPU-minutes."]}}